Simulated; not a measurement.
{"formula": "Cu2Au", "space_group": "Pnma", "property": "orbital make-up of the electronic states", "method": {"name": "r²SCAN, with Löwdin's projections of the states", "program": "our DFT code", "known_error": "In our tests on 61 crystals, our DFT code and VASP agreed within 0.05 eV on a centre and 1 point on a share nine times in ten, but another choice of orbitals often changes a share by 10 to 60% of itself, and typically moves a centre by 0.1 eV, or by 0.3 for an early metal's d and 0.7 for a metal's p."}, "notes": ["Our DFT code projects the states on free atoms' orbitals, made orthogonal by Löwdin's method, and our own script averages over energy, so counts and shares are approximate.", "A shell's centre is the mean energy of the middle 80% of its filled states, over all its element's atoms, and its marks are the means around their 10% and 90% points. Its count includes its share of the bonds, so a formally empty shell has one too.", "Energies are from the Fermi level, and states are counted down to −12 eV. A shell may have gaps between its marks, so its centre is a mean and needn't be a level. Weight in a distant band can pull a mark far out, and the centre too.", "Densities of states are of both spins, and are converged to about 5%, except beside narrow peaks and in dips. Those at the Fermi level are averaged over about 0.1 eV, so beside a steep edge they take in its tail.", "These states are calculated without spin–orbit coupling, which would split Au 5d."], "caution": "Some of these results are doubtful; see the notes after them.", "structure": {"cell": {"a": 5.336, "b": 3.82, "c": 7.993}, "sites": [["Cu", "4c", 0.1121, 0.25, 0.2464], ["Cu", "4c", 0.1282, 0.25, 0.9207], ["Au", "4c", 0.1384, 0.25, 0.5923]], "relaxed_in": "r²SCAN", "starting_structure": "a calculated one from the Alexandria database"}, "values": {"filled_shells": {"Cu 3d": {"electrons_per_atom": 9.8, "centre_eV": -2.65, "lower_mark_eV": -4.4, "upper_mark_eV": -1.7}, "Au 5d": {"electrons_per_atom": 9.7, "centre_eV": -5.04, "lower_mark_eV": -6.5, "upper_mark_eV": -2.3}}, "states_at_the_fermi_level_per_eV_per_atom": 0.3, "mean_states_per_eV_per_atom_in_ranges_from_the_fermi_level": {"−1.5 to 0 eV": 0.33, "−0.3 to 0 eV": 0.28, "0 to 0.3 eV": 0.29, "0 to 1.5 eV": 0.25}, "shares_at_the_fermi_level_percent": {"Cu 3d": 25, "Au 5d": 9, "the rest": 66}, "states_at_the_fermi_level_per_eV_per_atom_of_its_element": {"Cu 3d": 0.11, "Au 5d": 0.08}}, "ground_state": {"method": "r²SCAN", "program": "our DFT code", "energy_above_hull_meV_per_atom": 8, "magnetic_order": "none"}, "notes_on_the_results": {"notes": ["Within 1.5 eV of the Fermi level the density of states, per eV and atom and averaged over about 0.1 eV, is highest (0.84) at the lower end of that range. Within 1.5 eV of the Fermi level it is lowest (0.21) at +0.60 eV.", "The rest of the states lies in shells that aren't named, such as most elements' outer s, or in no orbital, as between the atoms. At the Fermi level it is so large that the named shells are a poor description. Most metals' empty p shells aren't projected on, so their neighbours' counts and shares take in part of that weight."]}, "run_times": {"this_property": ["Our DFT code, r²SCAN single point with density of states (12 atoms, 315 k-points, 1,836-point k-mesh for the density of states): 38 s on 16 vCPUs (AMD EPYC)."]}}